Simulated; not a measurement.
{"formula": "Y5RhIn4", "space_group": "P4/mmm", "property": "relaxed structure and formation energy", "method": {"name": "r²SCAN", "program": "dft", "known_error": "On alloys and other crystals with few anions or none in our tests, it missed measured formation enthalpies by 0.05 eV per atom and volumes by 1.5% on average. Its competing phases and elements may have used any of our builds. Put on one zero, their energies agreed within 0.13 meV per atom in nine of ten, but about one magnetic run in fifty ended in another state."}, "notes": ["A learned potential took the relaxation's first steps, and DFT finished it. No distortion of lower symmetry was looked for, except any that an order of spins or orbitals brings, so the crystal may be unstable against one.", "The hull is built from a list of measured and predicted phases of these elements, in the same method. Most of those were relaxed by a learned potential and then loosely by DFT, which in a few left the potential's cell as it was.", "In our tests the cohesive energies of 22 transition metals missed by 0.4 eV per atom on average, and a compound carries its elements' errors in proportion.", "The states at the Fermi level are averaged over about 0.1 eV.", "A label such as Y1 counts that element's sites, in the structure's order.", "The formation energy is relative to hcp Y (ferromagnetic in r²SCAN, unlike the real metal; the moments lower that metal by about 40 meV per Y atom), fcc Rh and tetragonal In.", "Our list of phases has no other structure of this formula, so none was compared."], "caution": "Some of these results are doubtful; see the notes after them.", "structure": {"cell": {"a": 3.471, "c": 20.889}, "sites": [["Y", "1a", 0, 0, 0], ["Y", "2g", 0, 0, 0.2092], ["Y", "2g", 0, 0, 0.4201], ["Rh", "1d", 0.5, 0.5, 0.5], ["In", "2h", 0.5, 0.5, 0.1044], ["In", "2h", 0.5, 0.5, 0.3124]], "relaxed_in": "r²SCAN", "before_relaxation": {"source": "a calculated one from the Alexandria database", "space_group": "P4/mmm", "cell": {"a": 3.508, "c": 20.612}, "sites": [["Y", "1a", 0, 0, 0], ["Y", "2g", 0, 0, 0.2086], ["Y", "2g", 0, 0, 0.4191], ["Rh", "1d", 0.5, 0.5, 0.5], ["In", "2h", 0.5, 0.5, 0.1043], ["In", "2h", 0.5, 0.5, 0.3121]]}}, "values": {"formation_energy_eV_per_atom": -0.665, "energy_above_hull_meV_per_atom": 44, "cohesive_energy_eV_per_atom": 4.23, "band_gap_eV": 0.0, "states_at_fermi_level_per_eV_per_atom": 0.45, "unenhanced_sommerfeld_coefficient_mJ_per_K2_per_mol_of_atoms": 1.07, "density_g_per_cm3": 6.64, "volume_Å3_per_atom": 25.17, "magnetic_order": "ferrimagnetic", "kind_of_order_is_decided_in_this_method": false, "net_moment_μB_per_formula_unit": 0.18, "dimensions_of_bonding": 3, "is_polar": false, "nearest_neighbours_Å": {"Y–Rh": 2.97, "Y–In": 3.27}, "neighbours": {"Y1": "8 In at 3.28 Å and 4 Y at 3.47 Å [cuboctahedron]", "Y2": "8 In (4 at 3.27 and 4 at 3.29 Å) and 4 Y at 3.47 Å [cuboctahedron]", "Y3": "4 Rh at 2.97 Å, 4 In at 3.33 Å and 5 Y (1 at 3.34 and 4 at 3.47 Å)", "Rh": "8 Y at 2.97 Å and 4 Rh at 3.47 Å", "In1": "8 Y (4 at 3.28 and 4 at 3.29 Å) and 4 In at 3.47 Å [cuboctahedron]", "In2": "8 Y (4 at 3.27 and 4 at 3.33 Å) and 4 In at 3.47 Å"}, "shortest_distances_of_other_pairs_Å": {"Rh–In": 3.92}, "lowest_mixture_of_other_formulas": [{"formula": "Y11Rh4In9", "space_group": "Cmmm", "share_of_atoms": 0.6, "formation_energy_eV_per_atom": -0.78, "structure_is_from": "Alexandria"}, {"formula": "Y3In2", "space_group": "I4/mcm", "share_of_atoms": 0.25, "formation_energy_eV_per_atom": -0.592, "structure_is_by_analogy": true}, {"formula": "YIn", "space_group": "Cmcm", "share_of_atoms": 0.15, "formation_energy_eV_per_atom": -0.621, "structure_is_by_analogy": true}], "energy_above_that_mixture_meV_per_atom": 44}, "notes_on_the_results": {"notes": ["The YIn in the mixture lies 17 meV per atom below a measured form, which is in space group Pm-3m (COD 1539397).", "The relaxed crystal is itself among the listed phases, one from Alexandria.", "The magnetic order is undecided, since the lowest states are too close to rank with confidence. DFT often gives a metal weak moments that the real one lacks, so this one's may not be real."]}, "run_times": {"relaxation_and_ground_state": ["The learned potential PET-MAD, first guess at the structure, which DFT may not use (10 atoms): 15 s on 4 vCPUs (AMD EPYC).", "r²SCAN single point, 8 runs (10 atoms): from 12 s (196 k-points, light settings) to 32 s (196 k-points, spin-polarised, light settings) on 4 vCPUs (AMD EPYC), summing to 3.0 min.", "r²SCAN single point, 14 runs (spin-polarised): from 12 s (10 atoms, 392 k-points) to 1.7 min (40 atoms, 72 k-points, light settings) on 16 vCPUs (AMD EPYC), summing to 7.0 min.", "r²SCAN relaxation (10 atoms, 144 k-points, spin-polarised, 5 steps): 16 s on 16 vCPUs (AMD EPYC).", "r²SCAN single point with band energies (10 atoms, 392 k-points, bands at 100 k-points, spin-polarised): 20 s on 16 vCPUs (AMD EPYC).", "Together these used 2.2 vCPU-hours."]}}